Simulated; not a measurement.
{"formula": "C2H6SeSCl2", "space_group": "P2_1", "property": "Bader charges", "method": {"name": "r²SCAN+rVV10, with Bader's analysis of the density", "program": "our DFT code", "known_error": "In our tests on over 100 crystals, our DFT code's and VASP's mean charges of an element differed by 0.01 e in the median, and by about 0.3 e at most, in perchlorates, where our DFT code's match a calculation with all the electrons."}, "notes": ["Sites are numbered by element in the order of the structure's list, and are given only where an element's atoms differ by 0.05 e or more.", "A Bader charge is not an oxidation state: in a salt it's usually smaller, and in an alloy it also counts how the atoms share the space.", "Our own script averages the atoms' charges, and gives any maximum of the density on a bond between two like atoms of a non-metal or metalloid to those atoms.", "The remaining notes are on the crystal's structure and ground state.", "In a crystal of molecules, the gap in r²SCAN+rVV10 was typically 35 to 45% narrower than by G₀W₀ in our tests."], "structure": {"cell": {"a": 6.348, "b": 6.729, "c": 7.856, "beta": 98.71}, "sites": [["C", "2a", 0.1358, 0, 0.3048], ["C", "2a", 0.1945, 0.7226, 0.8683], ["H", "2a", 0.0743, 0.8355, 0.8805], ["H", "2a", 0.1084, 0.8929, 0.2], ["H", "2a", 0.2039, 0.9293, 0.4251], ["H", "2a", 0.203, 0.6116, 0.9702], ["H", "2a", 0.2373, 0.1225, 0.2757], ["H", "2a", 0.3485, 0.7919, 0.8643], ["Se", "2a", 0.3326, 0.3467, 0.6511], ["S", "2a", 0.1122, 0.6097, 0.6631], ["Cl", "2a", 0.2687, 0.226, 0.9187], ["Cl", "2a", 0.3868, 0.4828, 0.3614]], "relaxed_in": "r²SCAN+rVV10", "starting_structure": "a measured one from the Crystallography Open Database"}, "values": {"mean_charges_e": {"C": -0.18, "H": 0.11, "Se": 0.52, "S": 0.21, "Cl": -0.52}, "charges_of_unlike_sites_e": {"Cl1": -0.48, "Cl2": -0.56}, "mean_basin_volumes_Å3": {"C": 10.6, "H": 5.9, "Se": 25.0, "S": 19.7, "Cl": 31.9}}, "ground_state": {"method": "r²SCAN+rVV10", "program": "our DFT code", "energy_above_hull_meV_per_atom": 43, "magnetic_order": "none"}, "run_times": {"this_property": ["Our DFT code, r²SCAN+rVV10 single point with Bader charges (24 atoms, 120 k-points): 30 s on 16 vCPUs (Intel Xeon)."]}}